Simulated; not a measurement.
{"formula": "GaS", "space_group": "P-6m2", "property": "Bader charges", "method": {"name": "r²SCAN+rVV10, with Bader's analysis of the density", "program": "our DFT code", "known_error": "In our tests on over 100 crystals, our DFT code's and VASP's mean charges of an element differed by 0.01 e in the median, and by about 0.3 e at most, in perchlorates, where our DFT code's match a calculation with all the electrons."}, "notes": ["A Bader charge is not an oxidation state: in a salt it's usually smaller, and in an alloy it also counts how the atoms share the space.", "Our own script averages the atoms' charges, and gives any maximum of the density on a bond between two like atoms of a non-metal or metalloid to those atoms.", "The remaining notes are on the crystal's structure and ground state.", "The gap in r²SCAN+rVV10 is typically 20 to 30% too narrow, by our tests."], "structure": {"cell": {"a": 3.58, "c": 15.522}, "sites": [["Ga", "2g", 0, 0, 0.0785], ["Ga", "2h", "1/3", "2/3", 0.4215], ["S", "2g", 0, 0, 0.3525], ["S", "2i", "2/3", "1/3", 0.1475]], "relaxed_in": "r²SCAN+rVV10", "starting_structure": "a calculated one from the Alexandria database"}, "values": {"mean_charges_e": {"Ga": 0.88, "S": -0.88}, "mean_basin_volumes_Å3": {"Ga": 15.5, "S": 27.5}}, "ground_state": {"method": "r²SCAN+rVV10", "program": "our DFT code", "energy_above_hull_meV_per_atom": 0, "magnetic_order": "none"}, "run_times": {"this_property": ["Our DFT code, r²SCAN+rVV10 single point with Bader charges (8 atoms, 363 k-points): 14 s on 4 vCPUs (AMD EPYC)."]}}